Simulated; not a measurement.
{"formula": "MgZn3O4", "space_group": "Pmn2_1", "property": "point defect", "of": {"defect": "Al on Mg's site"}, "method": {"name": "r²SCAN supercell at one k-point, searched from several starting structures in PBEsol, corrected for its size, and set against HSE06's band edges", "program": "VASP 6.6.1, with our DFT code for the band edges and the permittivity, and pydefect 0.10.1 for the correction", "known_error": "Twenty donors' levels were 0.15 eV from measured ones on average, but the seven deeper than 0.1 eV were 0.4 off and the worst 1.4; formation energies were 0.5 eV off for Schottky and Frenkel pairs, nearly all in halides, and a like calculation of neutral oxygen vacancies was 0.8 eV off."}, "notes": ["Charges from +1 to −1 were calculated, in a supercell of 64 atoms whose images lie 10.0 Å apart. There, at one mean-value k-point, away from Γ, VASP relaxed eight defect structures with PBEsol, and then, with r²SCAN, the best at each charge that the defect held. A relaxation stops, often at its first step in the second functional, once it is predicted to gain under 4 meV more in the first or 8 meV in the second, and that gain is counted. One that runs out of steps may have up to 50 meV left. The size correction (after Kumagai and Oba) uses a static permittivity of 7.6 to 8.5 by axis.", "The remaining notes are on the crystal's structure and ground state.", "The gap of an oxide of Zn, Cd, In or tetravalent Sn in r²SCAN is often half the real one."], "caution": "Some of these results are doubtful; see the notes after them.", "structure": {"cell": {"a": 6.486, "b": 5.617, "c": 5.187}, "sites": [["Mg", "2a", 0, 0.1659, 0], ["Zn", "2a", 0, 0.8307, 0.4997], ["Zn", "4b", 0.2499, 0.3342, 0.5], ["O", "2a", 0, 0.1657, 0.6195], ["O", "2a", 0, 0.8339, 0.1175], ["O", "4b", 0.2487, 0.3326, 0.1178]], "relaxed_in": "r²SCAN", "starting_structure": "a calculated one from the Alexandria database"}, "values": {"host_band_gap_eV": 3.2, "stable_charges": [1, 0], "transition_levels": [{"charges": "+1/0", "above_valence_band_eV": 3.15, "below_conduction_band_eV": 0.06, "kind": "shallow donor"}], "formation_energy_with_fermi_level_at_valence_band_top_eV": {"+1": -2.71, "0": 0.44}, "formation_energy_with_fermi_level_in_mid_gap_eV": -1.1, "growth_for_these_energies": {"favours_the_defect": "most", "chemical_potentials_from_elements_at_0_K_eV": {"Al": -3.59, "Mg": -2.67}, "in_equilibrium_with": ["the phases into which the crystal would decompose, in its place", "elemental Zn", "solid ZnO from the Materials Project", "solid ZnAl₂O₄ from the Materials Project"]}}, "ground_state": {"method": "r²SCAN", "program": "our DFT code", "energy_above_hull_meV_per_atom": 24, "magnetic_order": "none"}, "notes_on_the_results": {"notes": ["Aligned by the mean electrostatic potential, HSE06's valence-band top lies 0.92 eV below r²SCAN's, and its conduction-band bottom 0.34 eV above r²SCAN's, whose gap is 1.95 eV with the supercell's settings. Unless it is said below, a deep level stays put while those edges move, so its depth changes by that edge's shift.", "The level (+1/0) is shallow: no deeper state of its electron was found by a search that began in PBEsol, and a hydrogen-like model with a calculated band mass of 0.27 free-electron masses binds it by roughly 0.058 eV.", "At a charge of +1, it has 4 O at 1.79 Å, where Mg had 4 O at 1.97 Å.", "These energies put the crystal 24 meV per atom above its competing phases of other formulas, which is within the functional's error, so it is taken as level with them, which narrows the chemical potentials' range or fixes them.", "At a charge of −1 the extra electrons spread widely from each of the search's usual starting structures that settled in PBEsol, whose conduction band lies too low. So four distorted starting structures were relaxed again at a k-point where that band lies 1.08 eV higher. None gave a settled structure with those electrons localised in the gap. A DX centre isn't ruled out.", "O₂ is taken as no richer than at 1000 K and 1 bar, and all else is at 0 K. With the Fermi level less than 2.71 eV above the valence-band top its energy is below zero, so it would form until it had pushed the Fermi level back.", "Only the nearest neighbours are listed, so longer bonds may be left out. HSE06 often makes so wide a gap too narrow, by a few tenths of an eV or, in the widest, by over 2 eV, so levels may lie further from one edge or both than is given, and one just inside the true gap may be missed. The edges' error also passes into the formation energies of charged states, and of those with a shallow or localised carrier."]}, "run_times": {"this_property": ["Our DFT code, r²SCAN single point (16 atoms, 48 k-points): 11 s on 4 vCPUs (AMD EPYC).", "Our DFT code, HSE06 single point with band energies (16 atoms, 54 k-points, bands at 1 k-point): 48 s on 16 vCPUs (AMD EPYC).", "Our DFT code, r²SCAN single point with band energies (16 atoms, 108 k-points, bands at 4 k-points): 14 s on 4 vCPUs (AMD EPYC).", "Our DFT code, r²SCAN DFPT Γ-point phonons, permittivity and Born charges with their ground state (16 atoms, 96 k-points, further k-points of its own for the field's response): 77 s on 16 vCPUs (AMD EPYC).", "pydefect, finite-size charge corrections, 7 runs: 2 s each on 4 vCPUs (AMD EPYC), summing to 14 s.", "Its runs, timed or not, include those on the perfect crystal, and any on an element, but not those behind its hull of competing phases."]}}